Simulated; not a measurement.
{"property": "core-level binding energies and their shifts (XPS)", "surface": "bare RuAl(110)", "species": "MoOCl4 (tetrachlorooxomolybdenum), after a reaction on the surface. It is split into Cl3MoO (bonded to the surface's Al and Ru) and Cl (bonded to the surface's Al and Ru). Within the adsorbate 1 Mo–Cl bond opened.", "structure_from": "r²SCAN+rVV10 in our DFT code relaxed it, after a search with a learned potential. That search was for the whole adsorbate and met this product on the way, so other products may lie lower, and the barrier to it wasn't calculated. In that functional it lies at -5.14 eV from the clean slab and the free adsorbate.", "series": ["Core levels of the products of the adsorption of compounds of Mo on bare RuAl(110), changing the ligands", "Core levels of the products of the adsorption of MoOCl4 on bare silicides and aluminides, changing the compound"], "slab": "The slab was cut from the bulk crystal, with 4 atomic layers. The lowest 2 are held at the bulk's places. Here its cell has 32 Ru, 32 Al, Mo, O and 4 Cl in all, on 1.00 nm², which makes 1.00 of the added species per nm².", "definition": "A binding energy is the energy that takes one electron out of that atom's core shell, with the other electrons relaxed and the nuclei held, as in the main line of an X-ray photoelectron spectrum (XPS). It counts from the Fermi level. For a shift from a gas, the clean face's work function is added. A shift is this line less the other, so that a positive one is a higher binding energy. Its initial-state part is the change in the depth of the shell's Kohn–Sham level without a hole, and its final-state part is the rest, which is negative where the hole is better screened. Satellites, multiplets and vibrations are left out.", "method": "Plane-wave PAW DFT in VASP 6.6.1, in r²SCAN, RPBE and PBEsol, all on that one structure, with a cutoff of 450 eV, real-space projectors, Gaussian smearing of 0.15 eV, a Γ-centred 3×3 mesh, and the Coulomb kernel cut off across the vacuum. The PAW files are Ru, Al_GW, Mo_sv, O and Cl_GW. Each energy is the difference of two self-consistent total energies, with and without the hole (ΔSCF). The hole is spherical and has no spin, and the rest of the core is frozen. The runs have no spin. The electron goes to the Fermi level. Our own classical correction, for a charge and its mirror image with the calculated dipole, takes out the repulsion of the hole's periodic images. Charges are Bader's, from critic2, and count the hole's own. They're only a rough guide to a shift, since a hole makes its atom's basin swell, and the border between two atoms of one element moves easily. So a species' gain of Bader electrons overstates what the hole draws from the slab, most of all where its atom is bonded to the surface. A bond here is a distance within about 0.4 Å of the sum of two covalent radii.", "scale": "The calculation gives only differences, so each functional is made to match one measured line of each element, which no shift depends on: Mo 3d5/2 at 227.9 eV from the Fermi level in molybdenum (as given by the X-Ray Data Booklet); Cl 2p3/2 at 207.39 eV in HCl gas (as given by Beach, 1985); O 1s at 539.9 eV in H2O gas (as given by Ozaki et al., 2016); Ru 3d5/2 at 280 eV from the Fermi level in ruthenium (as given by the X-Ray Data Booklet); Al 2p3/2 at 72.7 eV from the Fermi level in aluminium (as given by Preobrajenski et al., 2021).", "known_errors": "Our lab check was on faces of metals, clean and with atoms or small molecules. r²SCAN missed 19 measured shifts of the substrate's own top atoms by 0.07 eV on average, or 20% of their mean size (RPBE by 0.06 eV and PBEsol by 0.06 eV), and by 0.1 at most, and had the right sign in 15 of the 15 of 0.2 eV or more. It missed 34 binding energies by 0.20 eV on average, or 0.05% (RPBE by 0.26 eV and PBEsol by 0.27 eV), and by 0.7 at most. In a change of those from one species or surface to another it missed by 0.29 eV, or 23% of the changes' mean size. That met our own marks. It had no case like this one, with such a species on this sort of substrate, so these values' errors may be larger. A transition metal's own line in a compound is less sure: r²SCAN missed 6 measured shifts of Ti, Cr, Fe and Co between gases by 0.45 eV on average, or 18% (HSE06 by 0.30 eV). The scale of Mo, Ru and Al is set in a metallic crystal, and carries over to other materials less well. On such scales r²SCAN's binding energies of gases were off from measurements by -0.1 to +0.1 eV for Sn, -1.2 to -0.3 eV for Ti, -1.1 to -0.3 eV for Cr, +0.3 to +0.4 eV for Fe and +0.2 to +0.9 eV for Co (at most 0.3%), and no other element was tested. A distance between such a line and another element's has that error too, and shifts between like compounds should be surer. On the molecules by which we chose the PAW files, r²SCAN's shifts differed on average from those of all-electron PySCF, whose whole core relaxes, by 0.17 eV for Mo (3%; 4 molecules; 0.04 eV in the final-state part alone), 0.09 eV for Cl (3%; 7 molecules; 0.03 eV in the final-state part alone), 0.03 eV for O (2%; 8 molecules; 0.05 eV in the final-state part alone), 0.34 eV for Ru (5%; 3 molecules; 0.07 eV in the final-state part alone) and 0.15 eV for Al (6%; 6 molecules; 0.09 eV in the final-state part alone). In tests on Al, Cu or Ru, a line moved by 0.02 eV on average and 0.07 at most with the holes twice as far apart, at the same coverage (6 holes, in PBEsol); by 0.01 eV on average and 0.02 at most with a finer k-mesh (6 holes, in PBEsol); by 0.04 eV on average and 0.14 at most with a cutoff of 600 eV and exact projectors (6 holes, in r²SCAN). At the top of a tall species the holes' distance moved one by 0.11 eV. No thicker slab of a metal was tested. No shift of a surface species from a free molecule was checked against measurements, and such a one also has the error of the face's vacuum level. The lines are for this coverage, and include the field of the species in the other cells. In three PBEsol tests outside metals, a quarter of the coverage moved a line by 0.14 to 0.37 eV, or 14 to 27% of the species' change to the vacuum level. A line also depends on its structure: bonds 0.02 Å shorter moved one molecule's Hf 4f by 0.22 eV.", "not_calculated": "The lines of 2 further sorts of atom in or beside the species.", "substrate": {"about": "Its own lines are of a hole in a supercell of 128 atoms of the bulk crystal, at the slab's calculated lattice. The scales' crystals have lattices of their own, so even a pure metal's line can differ a little from the one that sets its scale.", "binding_energy_eV": {"Ru 3d5/2": {"r²SCAN": 278.67, "RPBE": 278.71, "PBEsol": 278.68}, "Al 2p3/2": {"r²SCAN": 71.62, "RPBE": 71.71, "PBEsol": 71.67}}, "clean_face's_work_function_eV": {"r²SCAN": 4.75, "RPBE": 4.58, "PBEsol": 4.8}, "work_function_with_the_species_in_r²SCAN_eV": 5.29}, "lines": [{"line": "Mo 3d5/2", "atom": "Mo1", "which_is": "Mo in Cl3MoO, bonded to O and 3 Cl, and to 2 Ru of the surface", "atoms_like_it_with_itself": 1, "bond_lengths_ang": {"O": [1.79], "Cl": [2.3, 2.36, 2.79], "surface Ru": [2.3, 2.9]}, "height_over_the_clean_face's_outermost_heavy_atom_ang": 2.0, "binding_energy_eV": {"r²SCAN": 229.25, "RPBE": 229.12, "PBEsol": 229.1}, "shifts": [{"from": "free MoOCl4's Mo bonded to O and 4 Cl", "eV": {"r²SCAN": -6.08, "RPBE": -5.85, "PBEsol": -5.63}, "initial-state_part_in_r²SCAN_eV": -2.72, "final-state_part_in_r²SCAN_eV": -3.36}], "in_r²SCAN": {"bader_charge_without_and_with_the_hole_e": [1.61, 1.18], "species'_gain_of_bader_electrons_with_the_hole": 1.23, "correction_for_the_hole's_images_already_included_eV": 0.0}}, {"line": "Cl 2p3/2", "atom": "Cl2", "which_is": "Cl, bonded to Al and 2 Ru of the surface", "atoms_like_it_with_itself": 1, "bond_lengths_ang": {"surface Al": [2.4], "surface Ru": [2.47, 2.5]}, "height_over_the_clean_face's_outermost_heavy_atom_ang": 1.9, "binding_energy_eV": {"r²SCAN": 198.69, "RPBE": 198.75, "PBEsol": 198.82}, "shifts": [{"from": "free MoOCl4's Cl bonded to Mo", "eV": {"r²SCAN": -2.36, "RPBE": -2.36, "PBEsol": -2.2}, "initial-state_part_in_r²SCAN_eV": 0.06, "final-state_part_in_r²SCAN_eV": -2.42}], "in_r²SCAN": {"bader_charge_without_and_with_the_hole_e": [-0.62, -0.1], "species'_gain_of_bader_electrons_with_the_hole": 0.57, "correction_for_the_hole's_images_already_included_eV": 0.0}}, {"line": "O 1s", "atom": "O3", "which_is": "O in Cl3MoO, bonded to Mo, and to Al of the surface", "atoms_like_it_with_itself": 1, "bond_lengths_ang": {"Mo": [1.79], "surface Al": [1.92]}, "height_over_the_clean_face's_outermost_heavy_atom_ang": 1.9, "binding_energy_eV": {"r²SCAN": 529.97, "RPBE": 530.0, "PBEsol": 530.18}, "shifts": [{"from": "free MoOCl4's O bonded to Mo", "eV": {"r²SCAN": -4.41, "RPBE": -4.34, "PBEsol": -4.14}, "initial-state_part_in_r²SCAN_eV": -1.89, "final-state_part_in_r²SCAN_eV": -2.52}], "in_r²SCAN": {"bader_charge_without_and_with_the_hole_e": [-1.12, -0.77], "species'_gain_of_bader_electrons_with_the_hole": 0.82, "correction_for_the_hole's_images_already_included_eV": 0.0}}, {"line": "Cl 2p3/2", "atom": "Cl4", "which_is": "Cl in Cl3MoO, bonded to Mo, and to Al and Ru of the surface", "atoms_like_it_with_itself": 1, "bond_lengths_ang": {"Mo": [2.79], "surface Al": [2.38], "surface Ru": [2.57]}, "height_over_the_clean_face's_outermost_heavy_atom_ang": 2.1, "binding_energy_eV": {"r²SCAN": 198.53, "RPBE": 198.58, "PBEsol": 198.64}, "shifts": [{"from": "free MoOCl4's Cl bonded to Mo", "eV": {"r²SCAN": -2.51, "RPBE": -2.52, "PBEsol": -2.38}, "initial-state_part_in_r²SCAN_eV": -0.09, "final-state_part_in_r²SCAN_eV": -2.42}], "in_r²SCAN": {"bader_charge_without_and_with_the_hole_e": [-0.67, -0.11], "species'_gain_of_bader_electrons_with_the_hole": 0.57, "correction_for_the_hole's_images_already_included_eV": -0.01}}, {"line": "Cl 2p3/2", "atom": "Cl5", "which_is": "Cl in Cl3MoO, bonded to Mo, and to Ru of the surface", "atoms_like_it_with_itself": 1, "bond_lengths_ang": {"Mo": [2.36], "surface Ru": [2.4]}, "height_over_the_clean_face's_outermost_heavy_atom_ang": 2.5, "binding_energy_eV": {"r²SCAN": 198.8, "RPBE": 198.86, "PBEsol": 198.93}, "shifts": [{"from": "free MoOCl4's Cl bonded to Mo", "eV": {"r²SCAN": -2.24, "RPBE": -2.24, "PBEsol": -2.09}, "initial-state_part_in_r²SCAN_eV": 0.07, "final-state_part_in_r²SCAN_eV": -2.31}], "in_r²SCAN": {"bader_charge_without_and_with_the_hole_e": [-0.48, -0.01], "species'_gain_of_bader_electrons_with_the_hole": 0.72, "correction_for_the_hole's_images_already_included_eV": -0.01}}, {"line": "Cl 2p3/2", "atom": "Cl6", "which_is": "Cl in Cl3MoO, bonded to Mo", "atoms_like_it_with_itself": 1, "bond_lengths_ang": {"Mo": [2.3]}, "height_over_the_clean_face's_outermost_heavy_atom_ang": 3.8, "binding_energy_eV": {"r²SCAN": 197.96, "RPBE": 198.03, "PBEsol": 198.08}, "shifts": [{"from": "free MoOCl4's Cl bonded to Mo", "eV": {"r²SCAN": -3.09, "RPBE": -3.07, "PBEsol": -2.94}, "initial-state_part_in_r²SCAN_eV": -1.2, "final-state_part_in_r²SCAN_eV": -1.89}], "in_r²SCAN": {"bader_charge_without_and_with_the_hole_e": [-0.53, 0.03], "species'_gain_of_bader_electrons_with_the_hole": 0.81, "correction_for_the_hole's_images_already_included_eV": -0.07}}, {"line": "Ru 3d5/2", "atom": "Ru7", "which_is": "surface Ru bonded to 6 Al and 4 Ru, and to Cl and Mo of the species", "atoms_like_it_with_itself": 1, "bond_lengths_ang": {"Al": [2.56, 2.57, 2.6, 2.65, 2.67, 2.69], "Ru": [2.97, 3.04, 3.05, 3.09], "species Cl": [2.4], "species Mo": [2.9]}, "height_over_the_clean_face's_outermost_heavy_atom_ang": 0.2, "binding_energy_eV": {"r²SCAN": 278.89, "RPBE": 278.93, "PBEsol": 278.92}, "shifts": [{"from": "the substrate's own line", "eV": {"r²SCAN": 0.23, "RPBE": 0.22, "PBEsol": 0.23}, "initial-state_part_in_r²SCAN_eV": 0.3, "final-state_part_in_r²SCAN_eV": -0.07}], "in_r²SCAN": {"bader_charge_without_and_with_the_hole_e": [-1.46, -1.35], "correction_for_the_hole's_images_already_included_eV": 0.0}}, {"line": "Al 2p3/2", "atom": "Al8", "which_is": "surface Al bonded to 6 Ru and 3 Al, and to O of the species", "atoms_like_it_with_itself": 1, "bond_lengths_ang": {"Ru": [2.51, 2.56, 2.59, 2.59, 2.65, 2.77], "Al": [2.95, 2.98, 2.98], "species O": [1.92]}, "height_over_the_clean_face's_outermost_heavy_atom_ang": 0.1, "binding_energy_eV": {"r²SCAN": 72.18, "RPBE": 72.25, "PBEsol": 72.21}, "shifts": [{"from": "the substrate's own line", "eV": {"r²SCAN": 0.57, "RPBE": 0.55, "PBEsol": 0.54}, "initial-state_part_in_r²SCAN_eV": 0.59, "final-state_part_in_r²SCAN_eV": -0.02}], "in_r²SCAN": {"bader_charge_without_and_with_the_hole_e": [2.02, 0.8], "correction_for_the_hole's_images_already_included_eV": 0.0}}, {"line": "Ru 3d5/2", "atom": "Ru9", "which_is": "surface Ru bonded to 6 Al and 4 Ru, and to Mo of the species", "atoms_like_it_with_itself": 1, "bond_lengths_ang": {"Al": [2.53, 2.56, 2.61, 2.61, 2.74, 2.77], "Ru": [2.69, 2.91, 2.95, 3.04], "species Mo": [2.3]}, "height_over_the_clean_face's_outermost_heavy_atom_ang": 0.0, "binding_energy_eV": {"r²SCAN": 279.27, "RPBE": 279.29, "PBEsol": 279.25}, "shifts": [{"from": "the substrate's own line", "eV": {"r²SCAN": 0.61, "RPBE": 0.58, "PBEsol": 0.57}, "initial-state_part_in_r²SCAN_eV": 0.53, "final-state_part_in_r²SCAN_eV": 0.08}], "in_r²SCAN": {"bader_charge_without_and_with_the_hole_e": [-1.54, -1.52], "correction_for_the_hole's_images_already_included_eV": 0.0}}, {"line": "Ru 3d5/2", "atom": "Ru10", "which_is": "surface Ru bonded to 6 Al and 4 Ru, and to Cl of the species", "atoms_like_it_with_itself": 3, "bond_lengths_ang": {"Al": [2.52, 2.56, 2.56, 2.57, 2.63, 2.66], "Ru": [2.86, 2.96, 3.04, 3.05], "species Cl": [2.5]}, "height_over_the_clean_face's_outermost_heavy_atom_ang": 0.0, "binding_energy_eV": {"r²SCAN": 278.62, "RPBE": 278.66, "PBEsol": 278.65}, "shifts": [{"from": "the substrate's own line", "eV": {"r²SCAN": -0.05, "RPBE": -0.05, "PBEsol": -0.04}, "initial-state_part_in_r²SCAN_eV": 0.07, "final-state_part_in_r²SCAN_eV": -0.12}], "in_r²SCAN": {"bader_charge_without_and_with_the_hole_e": [-1.55, -1.42], "range_of_the_like_atoms'_initial-state_shifts_from_this_one_eV": [-0.03, 0.04], "correction_for_the_hole's_images_already_included_eV": 0.0}}], "agreement_of_the_functionals": {"shifts_whose_sign_they_agree_on": 9, "shifts_whose_sign_they_disagree_on": 0, "other_shifts_within_0.1_eV_of_zero_in_one_or_more": 1, "their_mean_span": "0.14 eV, or 6% of the shifts' mean size"}, "clean_face's_top_atoms'_binding_energies_in_r²SCAN_eV": ["Ru bonded to 6 Al and 4 Ru, 0.0 Å deep: 278.53", "Al bonded to 6 Ru and 4 Al, 0.0 Å deep: 71.71", "Al bonded to 8 Ru and 6 Al, 2.1 Å deep: 71.68", "Ru bonded to 8 Al and 6 Ru, 2.1 Å deep: 278.81"], "structure": {"about": "In Å, with z along the outward normal. The atoms with lines are numbered, and the rest of the species and the slab's nearest atoms follow.", "cell_ang": [[11.907, 0.0, 0.0], [-5.954, 8.42, 0.0], [0.0, 0.0, 21.0]], "atoms": ["Mo1 0.00 0.00 0.00", "Cl2 0.69 -3.91 -0.12", "O3 0.31 1.76 -0.11", "Cl4 -2.67 0.80 0.05", "Cl5 2.20 -0.73 0.49", "Cl6 -0.83 -1.29 1.72", "Ru7 2.16 -0.43 -1.89", "Al8 0.69 1.77 -1.98", "Ru9 -0.87 -0.51 -2.07", "Ru10 -0.74 -4.75 -2.00", "Al -2.29 1.84 -2.06", "Al 0.68 -2.50 -2.07", "Ru 2.12 -4.63 -2.01", "Ru 2.17 3.80 -2.07", "Al -2.28 -6.74 -2.06", "Ru -0.79 1.65 -4.07", "Al 0.69 -4.69 -4.13", "Al -2.25 -2.68 -2.03", "Ru -3.57 -0.45 -2.01", "Al 3.63 -2.53 -2.06", "Al 0.71 -6.87 -2.11", "Ru 2.17 1.65 -4.11", "Ru -0.76 3.91 -2.07", "Al 0.72 -0.44 -4.13", "Al -2.33 -0.45 -4.23", "Al -2.27 -4.68 -4.13", "Al 3.66 -0.44 -4.12", "Ru -0.78 -2.57 -4.12", "Al 0.70 3.77 -4.16", "Ru -0.80 -6.78 -4.15", "Ru 5.12 -0.45 -2.05", "Ru 2.17 -2.54 -4.13"]}, "run_times": ["the ground state of a slab in VASP, in PBEsol and then RPBE and then r²SCAN (70 atoms): 779 s on 16 vCPUs (AMD EPYC).", "a core hole of a slab in VASP, in PBEsol and then RPBE and then r²SCAN, 10 runs (70 atoms): 919 to 2,508 s each on 16 vCPUs (AMD EPYC, Intel Xeon)."]}